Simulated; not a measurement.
{"formula": "La4Si2O7S3", "space_group": "I4_1/amd", "property": "self-trapping of a carrier as a small polaron", "of": {"carrier": "electron"}, "method": {"name": "r²SCAN supercell at one k-point, searched from several distortions in PBEsol, with the carrier's self-interaction avoided by taking its energy from an orbital of the distorted, neutral cell and its forces from a run with a twentieth of it, and corrected for the cell's size", "program": "VASP 6.6.1, with our DFT code for the permittivities, and pydefect 0.10.1 for the correction", "known_error": "In 34 cases in oxides and halides, of which only three were free holes, it agreed with measurement on whether a carrier traps itself."}, "notes": ["The remaining notes are on the crystal's structure and ground state.", "The gap in r²SCAN is typically 20 to 30% too narrow, by our tests."], "caution": "Some of these results are doubtful; see the notes after them.", "structure": {"origin_choice": 2, "cell": {"a": 12.159, "c": 14.443}, "sites": [["La", "16g", 0.1709, 0.4209, 0.875], ["La", "16h", 0, 0.0124, 0.3424], ["Si", "16h", 0, 0.1266, 0.0977], ["O", "8e", 0, 0.25, 0.1435], ["O", "16h", 0, 0.0264, 0.1742], ["O", "32i", 0.1164, 0.11, 0.044], ["S", "4a", 0, 0.75, 0.125], ["S", "4b", 0, 0.25, 0.375], ["S", "16f", 0.3506, 0, 0]], "relaxed_in": "r²SCAN", "starting_structure": "a measured one from the Crystallography Open Database"}, "values": {"trapping_energy_eV": null}, "ground_state": {"method": "r²SCAN", "program": "our DFT code", "energy_above_hull_meV_per_atom": 0, "magnetic_order": "none"}, "notes_on_the_results": {"notes": ["The supercell has 64 atoms, and its images lie 11.2 Å apart. In that cell, at one mean-value k-point, away from Γ, VASP relaxed three starting distortions with PBEsol, and then with r²SCAN the lowest that stayed localised. In r²SCAN, at that k-point, the undistorted cell's lowest empty orbital is 95% on La, counting only what lies within spheres about the atoms, which would miss much of it if it is s-like. The electron's level is the energy of the lowest empty orbital of the distorted, neutral cell.", "Self-trapping energy: not settled, since the electron is bound by 0.34 eV on La, whose empty 4f levels r²SCAN puts too low, so neither the site nor the energy can be trusted.", "In the lowest state whose relaxation finished in r²SCAN, the electron traps itself and gains 0.34 eV over a free one at the conduction-band bottom, and its level lies 0.93 eV below that edge. In this small cell the electron is on the verge of spreading out, so these numbers are for the lowest-energy structure in which it stayed localised. The true polaron may be a little wider, with a slightly different energy, and its level's depth is less certain than usual. These numbers, and the structure below, are only for information and may be wrong.", "The carrier is shared by two La, which close from 4.20 to 4.07 Å and hold 22% of its orbital each.", "These energies already include pydefect's correction for the cell's small size, mostly for the ions' polarisation beyond it. It lowers the electron's energy by 0.32 eV and deepens its level by 0.61 eV, but those parts depend on the supercell. The correction uses a high-frequency permittivity of 4.7 to 4.8 by axis, and a static permittivity of 17.3 to 18.4 by axis."]}, "run_times": {"this_property": ["Our DFT code, r²SCAN single point (64 atoms, 2×2×2 k-mesh): 18 s on 4 vCPUs (AMD EPYC 9R45).", "Our DFT code, r²SCAN DFPT Γ-point phonons, permittivity and Born charges with their ground state (64 atoms, 16 k-points, further k-points of its own for the field's response): 5.3 min on 16 vCPUs (AMD EPYC).", "pydefect, finite-size charge corrections, 4 runs: 3 to 4 s each on 4 vCPUs (AMD EPYC), summing to 13 s."]}}